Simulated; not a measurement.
{"formula": "Ti6Fe5Ge", "space_group": "Immm", "property": "magnetocrystalline anisotropy and orbital moments", "method": {"name": "r²SCAN with spin–orbit coupling, in the projected form, by second variation, summed by tetrahedra, without the spins' canting", "program": "dft", "known_error": "On 20 ferromagnetic metals in our tests, given their measured structures and orders, it had the measured easy direction for 16 and the anisotropy constant within a factor of two for 10, but another order can reverse its sign. r²SCAN has no unique form for spins that can tilt. On 60 random magnets with small cells, in the DFT code but with smearing, older PAW data and coarser k-meshes, the spin–orbit part in its multicollinear form, which we trust less, differed from the projected form's by a median of 21%, and had the other sign for 6."}, "notes": ["The anisotropy is for 0 K, and includes the dipolar energy. We haven't tested the orbital moments against measurements.", "An element's sites are numbered as they come in the structure.", "The remaining notes are on the crystal's structure and ground state.", "r²SCAN puts the magnetic metals Cr, Fe and Co too low in energy beside many of their compounds, so one that has been made can seem unstable, most of all where that element is among its competing phases.", "r²SCAN can give a metal moments that are too large, or that the real one lacks, and can choose the wrong order."], "structure": {"cell": {"a": 4.278, "b": 6.091, "c": 12.826}, "sites": [["Ti", "4g", 0, 0.2377, 0], ["Ti", "8l", 0, 0.2545, 0.3294], ["Fe", "2b", 0, 0.5, 0.5], ["Fe", "4i", 0, 0, 0.1676], ["Fe", "4j", 0.5, 0, 0.3383], ["Ge", "2c", 0.5, 0.5, 0]], "relaxed_in": "r²SCAN", "starting_structure": "a calculated one from the Alexandria database"}, "values": {"anisotropy_constant_MJ_per_m3": 0.039, "anisotropy_energy_meV_per_magnetic_atom": 0.0081, "easy_axis": "b", "direction_is_clear_of_the_k_point_error": true, "spin_magnetisation_T": 0.19, "orbital_moments_μB": {"spins along b": {"Ti1": -0.018, "Ti2": -0.02, "Fe1": 0.036, "Fe2": 0.041, "Fe3": 0.041}, "spins along c": {"Ti1": -0.016, "Ti2": -0.021, "Fe1": 0.037, "Fe2": 0.04, "Fe3": 0.041}}}, "ground_state": {"method": "r²SCAN", "program": "dft", "energy_above_hull_meV_per_atom": 48, "magnetic_order": "ferrimagnetic"}, "notes_on_the_results": {"notes": ["Spin–orbit coupling is added to the collinear state by second variation. In r²SCAN the spin moments within atomic spheres are Ti1 −0.77, Ti2 −0.81, Fe1 2.03, Fe2 1.92, Fe3 2.03, Ge 0.06 μB. The magnetic atoms are taken to be those of Fe1, Fe2 and Fe3.", "The easiest direction is b. Spins along c cost 0.0081 meV per magnetic atom more, and along a, the hardest, 0.0083. The barrier between the first two is K = 0.0388 MJ/m³, to within about 0.0122 from the k-points and how they are summed.", "In meV per magnetic atom, the energy along c less that along b is made of +0.0043 from spin–orbit coupling in second variation with smearing, +0.0044 from removing the smearing and −0.0006 from the dipolar fields between the atoms (without a sample's shape). Half the change in each element's spin–orbit energy is Ti +0.0016, Fe +0.0029, Ge +0.0000. That splits what two elements cause together equally between them, and would add up to the first part if second order were exact. The shares leave out what removing the smearing adds, so they are at best a rough guide to which element causes the anisotropy.", "Orbital moments are means over a site's atoms, projected on orthogonalised (Löwdin) atomic orbitals, in second variation, and positive where parallel to the atom's spin.", "The anisotropy field 2|K|/M would be 0.52 T and the hardness 1.18, but no field, magnetic hardness or energy product is given as a value where μ₀M is under 0.2 T.", "The dipolar part is summed over the spin density of the run without spin–orbit coupling. It leaves out each atom's field on itself, taking an atom to be all the points that lie nearest to it.", "In its projected form, r²SCAN sees the spin density only along the direction that is being tested, so a tilt of the spins away from that direction has no exchange field. Symmetry lets the spins cant when they lie along some of these directions. The projected form leaves out the energy of that canting, which can exceed the whole anisotropy, and reverse its sign.", "The finest k-mesh has 1,944 points. The directions' energies are summed on it by tetrahedra, which have no smearing but converge more slowly with the k-mesh. The density, the spin and orbital moments and the elements' shares have a Gaussian smearing of 0.1 eV. The PAW data and the cutoff, of 561 eV, are the defaults of the DFT code."]}, "run_times": {"this_property": ["r²SCAN single point (12 atoms, 243 k-points, spin-polarised): 20 s on 8 vCPUs (Intel Xeon).", "NumPy and SciPy, dipolar sum over the spin density: 4 s on 8 vCPUs (Intel Xeon).", "r²SCAN single point with force-theorem magnetic anisotropy, continued from the converged state (12 atoms, 243 k-points, 1,944-point k-mesh for the non-self-consistent bands, spin-polarised): 2.5 min on 8 vCPUs (Intel Xeon).", "Together these used 23 vCPU-minutes."]}}